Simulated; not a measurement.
{"formula": "TiFeRhGe", "space_group": "F-43m", "property": "relaxed structure and formation energy", "method": {"name": "r²SCAN", "program": "dft", "known_error": "On magnetic metals in our tests, it missed measured formation enthalpies by 0.08 eV per atom and volumes by 2% on average. Its competing phases and elements may have used any of our builds. Put on one zero, their energies agreed within 0.13 meV per atom in nine of ten, but about one magnetic run in fifty ended in another state."}, "notes": ["A learned potential took the relaxation's first steps, and DFT finished it. No distortion of lower symmetry was looked for, except any that an order of spins or orbitals brings, so the crystal may be unstable against one.", "The hull is built from a list of measured and predicted phases of these elements, in the same method. Most of those were relaxed by a learned potential and then loosely by DFT, which in a few left the potential's cell as it was.", "In our tests the cohesive energies of 22 transition metals missed by 0.4 eV per atom on average, and a compound carries its elements' errors in proportion.", "The states at the Fermi level are averaged over about 0.1 eV.", "Our list of phases has no other structure of this formula, so none was compared.", "r²SCAN puts the magnetic metals Cr, Fe and Co too low in energy beside many of their compounds, so one that has been made can seem unstable, most of all where that element is among its competing phases. In our tests, the formation energies of CoSb, Co₂P, Zr₂Co, HfCo₂, FeGe, FeSi and Cr₃Si lay about 0.1 to 0.2 eV per atom above measured ones, but those of Pt's alloys with Cr or Fe (CrPt₃, FePt, FePt₃ and Fe₃Pt) lay about as far below.", "r²SCAN can give a metal moments that are too large, or that the real one lacks, and can choose the wrong order."], "caution": "Some of these results are doubtful; see the notes after them.", "values": {"formation_energy_eV_per_atom": -0.551, "energy_above_hull_meV_per_atom": 74, "cohesive_energy_eV_per_atom": 5.22, "band_gap_eV": 0.0, "states_at_fermi_level_per_eV_per_atom": 0.3, "unenhanced_sommerfeld_coefficient_mJ_per_K2_per_mol_of_atoms": 0.71, "density_g_per_cm3": 8.65, "volume_Å3_per_atom": 13.4, "magnetic_order": "antiferromagnetic", "kind_of_order_is_decided_in_this_method": true, "net_moment_μB_per_formula_unit": 0.0, "dimensions_of_bonding": 3, "is_polar": false, "nearest_neighbours_Å": {"Fe–Ge": 2.59, "Ti–Fe": 2.59, "Ti–Rh": 2.59}, "neighbours": {"Ti": "4 Fe at 2.59 Å, 4 Rh at 2.59 Å and 6 Ge at 2.99 Å", "Fe": "4 Ti at 2.59 Å, 4 Ge at 2.59 Å and 6 Rh at 2.99 Å", "Rh": "4 Ti at 2.59 Å, 4 Ge at 2.59 Å and 6 Fe at 2.99 Å", "Ge": "4 Fe at 2.59 Å, 4 Rh at 2.59 Å and 6 Ti at 2.99 Å"}, "lowest_mixture_of_other_formulas": [{"formula": "TiRhGe", "space_group": "Ima2", "share_of_atoms": 0.75, "formation_energy_eV_per_atom": -0.833, "structure_is_from": "the Materials Project"}, {"formula": "Fe", "share_of_atoms": 0.25}], "energy_above_that_mixture_meV_per_atom": 74}, "structure": {"cell": {"a": 5.985}, "sites": [["Ti", "4a", 0, 0, 0], ["Fe", "4c", 0.25, 0.25, 0.25], ["Rh", "4d", 0.75, 0.75, 0.75], ["Ge", "4b", 0.5, 0.5, 0.5]], "relaxed_in": "r²SCAN", "before_relaxation": {"source": "a calculated one from the Open Quantum Materials Database", "space_group": "F-43m", "cell": {"a": 5.992}, "sites": [["Ti", "4a", 0, 0, 0], ["Fe", "4c", 0.25, 0.25, 0.25], ["Rh", "4d", 0.75, 0.75, 0.75], ["Ge", "4b", 0.5, 0.5, 0.5]]}}, "notes_on_the_results": {"notes": ["The formation energy is relative to ω-Ti (lower in r²SCAN than its usual form), ferromagnetic bcc Fe, fcc Rh and diamond Ge.", "In its magnetic order, a distortion strains the crystal by up to 0.5%, which is averaged out in the structure that is given."]}, "run_times": {"relaxation_and_ground_state": ["The learned potential PET-OMat, first guess at the structure, which DFT may not use (4 atoms): 9 s on 4 vCPUs (AMD EPYC).", "r²SCAN single point, 3 runs (4 atoms, spin-polarised): from 7 s (9×9×9 k-mesh, light settings) to 20 s (8×8×8 k-mesh, light settings) on 4 vCPUs, summing to 37 s.", "r²SCAN relaxation, 3 runs (4 atoms, 9×9×9 k-mesh, spin-polarised): from 7 s (4 steps) to 24 s (5 steps) on 4 vCPUs, summing to 54 s.", "r²SCAN relaxation, 5 runs (spin-polarised): from 8 s (4 atoms, 16×16×16 k-mesh, 4 steps) to 25 s (16 atoms, 200 k-points, 6 steps) on 16 vCPUs, summing to 79 s.", "r²SCAN single point, 11 runs: from 5 s (4 atoms, 9×9×9 k-mesh, light settings) to 80 s (16 atoms, 216 k-points, spin-polarised, light settings) on 4 vCPUs (Intel Xeon), summing to 5.2 min.", "r²SCAN single point with band energies (8 atoms, 810 k-points, bands at 207 k-points, spin-polarised): 32 s on 16 vCPUs (Intel Xeon).", "Together these used 57 vCPU-minutes."]}}